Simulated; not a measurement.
{"formula": "LaMg10Pd2", "space_group": "Fmmm", "property": "orbital make-up of the electronic states", "method": {"name": "r²SCAN, with Löwdin's projections of the states", "program": "our DFT code", "known_error": "In our tests on 61 crystals, our DFT code and VASP agreed within 0.05 eV on a centre and 1 point on a share nine times in ten, but another choice of orbitals often changes a share by 10 to 60% of itself, and typically moves a centre by 0.1 eV, or by 0.3 for an early metal's d and 0.7 for a metal's p."}, "notes": ["Our DFT code projects the states on free atoms' orbitals, made orthogonal by Löwdin's method, and our own script averages over energy, so counts and shares are approximate.", "A shell's centre is the mean energy of the middle 80% of its filled states, over all its element's atoms, and its marks are the means around their 10% and 90% points. Its count includes its share of the bonds, so a formally empty shell has one too.", "Energies are from the Fermi level, and states are counted down to −12 eV, or −17 for La 5d. A shell may have gaps between its marks, so its centre is a mean and needn't be a level. Weight in a distant band can pull a mark far out, and the centre too.", "Densities of states are of both spins, and are converged to about 5%, except beside narrow peaks and in dips. Those at the Fermi level are averaged over about 0.1 eV, so beside a steep edge they take in its tail.", "The d shell of La is wide enough to take in part of the neighbours' states, so its weight in the filled states and at the Fermi level can be too high.", "The f shell of La is empty in the free atom, so its count is mixed in from other states, and its weight in the filled states and at the Fermi level depends much on the projection."], "caution": "Some of these results are doubtful; see the notes after them.", "values": {"filled_shells": {"La 5d": {"electrons_per_atom": 3.1, "centre_eV": -1.27, "lower_mark_eV": -3.7, "upper_mark_eV": -0.2}, "La 4f": {"electrons_per_atom": 0.1, "centre_eV": -1.03, "lower_mark_eV": -3.1, "upper_mark_eV": -0.1}, "Pd 4d": {"electrons_per_atom": 9.6, "centre_eV": -3.1, "lower_mark_eV": -4.1, "upper_mark_eV": -1.9}}, "states_at_the_fermi_level_per_eV_per_atom": 0.49, "mean_states_per_eV_per_atom_in_ranges_from_the_fermi_level": {"−1.5 to 0 eV": 0.46, "−0.3 to 0 eV": 0.51, "0 to 0.3 eV": 0.5, "0 to 1.5 eV": 0.42}, "shares_at_the_fermi_level_percent": {"La 5d": 28, "Pd 4d": 5, "La 4f": 2, "the rest": 66}, "states_at_the_fermi_level_per_eV_per_atom_of_its_element": {"La 5d": 1.79, "La 4f": 0.1, "Pd 4d": 0.15}}, "structure": {"cell": {"a": 5.716, "b": 13.765, "c": 14.478}, "sites": [["La", "4a", 0, 0, 0], ["Mg", "8e", 0.25, 0.25, 0], ["Mg", "16m", 0, 0.1032, 0.3813], ["Mg", "16m", 0, 0.1599, 0.1818], ["Pd", "8d", 0.25, 0, 0.25]], "relaxed_in": "r²SCAN", "starting_structure": "a calculated one from the Alexandria database"}, "ground_state": {"method": "r²SCAN", "program": "our DFT code", "energy_above_hull_meV_per_atom": 39, "magnetic_order": "none"}, "notes_on_the_results": {"notes": ["Within 1.5 eV of the Fermi level the density of states, per eV and atom and averaged over about 0.1 eV, is highest (0.58) at the upper end of that range. Within 1.5 eV of the Fermi level it is lowest (0.33) at +0.65 eV.", "The rest of the states lies in shells that aren't named, such as most elements' outer s, or in no orbital, as between the atoms. At the Fermi level it is so large that the named shells are a poor description. Most metals' empty p shells aren't projected on, so their neighbours' counts and shares take in part of that weight."]}, "run_times": {"this_property": ["Our DFT code, r²SCAN single point with density of states (13 atoms, 7×7×7 k-mesh, 13×13×13 k-mesh for the density of states): 54 s on 16 vCPUs (AMD EPYC)."]}}